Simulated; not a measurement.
{"property": "capture of carriers at a defect's level", "host": "α-Al₂O₃", "formula": "Al2O3", "space_group": "R-3c", "defect": "Sb on a site of Al", "symbol": "Sb_Al", "level": "(0/-1)", "series": ["Capture at the levels of Sb_Al in α-Al₂O₃", "Capture at the (0/-1) level of Sb_Al in α-Al₂O₃, alone and with a neighbouring defect", "Capture at the (0/-1) level of defects on a site of Al in α-Al₂O₃", "Capture at the (0/-1) level of Sb on a cation's site, in several hosts"], "method": "Every value is calculated by DFT, and not measured, in our plane-wave PAW DFT code. Each is under its method's name: the screened hybrid HSE06; DD-r²SCAN, which is r²SCAN with a share of 1/ε∞ = 0.322 of unscreened exact exchange; the middle-range hybrid HISS; or plain r²SCAN, whose gap is too narrow. The cell has 190 sites, on r²SCAN's lattice, with one mean-value k-point and smooth cutoffs centred on 510 eV (HSE06 and HISS) and 540 eV (DD-r²SCAN and r²SCAN). Each charge's start came from a search of many sites, shapes and spins in r²SCAN and HSE06. HSE06 relaxed those starts. To find two states that a downhill path joins, one charge's structure is then given the other charge and relaxed. Each method relaxed both states at those spins, and followed each along the line through the minima, with closed shells kept unpolarised. Lower electronic states were searched for at both minima's structures, and not at the other points. The points take a looser SCF tolerance than the default, which moved a test's energy by under 0.2 meV. Where the carrier leaves its orbital on the defect, the difference of the two curves is extended as a straight line. Levels have Kumagai and Oba's correction (Phys. Rev. B 89, 195205), and count from that method's own band edges. The ions beyond the cell are added, as a second vibration that a point charge displaces, to the relaxation energies, Huang–Rhys factors, light, barriers and cross-sections. Cross-sections follow Alkauskas, Yan and Van de Walle (Phys. Rev. B 90, 075202), on each method's anharmonic curves. All take HSE06's electron–phonon coupling with the bands within 26 meV of the edge, uncorrected for the cell's charge, and a point charge's Sommerfeld factor at HSE06's harmonic mean mass. That analysis is by our own code. There is no spin–orbit coupling, dispersion term, vibrational entropy or narrowing of the gap by vibrations.", "lab_check": {"result": "This kind missed most of the marks that were set before it was compared with measurements. Only its levels passed. The figures are HSE06's, mostly for Si, Ge and GaN, and no gate oxide or silicon nitride was checked.", "levels": "Passed in HSE06 and DD-r²SCAN, and missed in the other two. 55 of 57 were found, and missed by 0.13 eV on average (10% of the gap), and by up to 0.67. DD-r²SCAN's missed by 0.13, HISS's by 0.18 and r²SCAN's by 0.28. Differences within a host missed by 0.14 eV, which is 90% of their mean size, though those over 0.2 eV had the right sign in 93% of pairs. The only three in oxides (Ga₂O₃ and ZnO) were all about 0.4 eV too shallow (34 to 71% of their depth). HSE06's gaps of GaN and AlN are 8% too narrow, and the other hybrids' 5 to 16% too wide. Oxides' gaps may be further off.", "relaxation_energies": "Missed. 20 were too large by 0.17 eV on average (53% of the measured mean), as an offset and not a factor, and the other hybrids' were larger still. In GaN about 0.07 eV of that comes from how the measured ones are defined. Changes within a host were good to 28%, and those over 0.1 eV had the right sign in 96% of pairs. Ten phonon energies were 37% too low, largely as they leave out the ions beyond the cell.", "light": "Missed. All 16 energies were too low, by 0.45 eV on average (17%; DD-r²SCAN's missed by 12% and HISS's by 11%) and by up to 1.3 in ZnO, though changes over 0.2 eV within a host all had the right sign. Ten widths in GaN were within 11% on average, but their order was unreliable.", "cross_sections": "Missed badly. 30 of 44 got a value. The 16 that release under three times their relaxation energy were off by a median factor of 10, and by up to 10⁵. The other 14 were off by a median factor of about 6,000, and by up to 10¹⁰ or more, nearly all too low, as were all 7 at attractive centres.", "barriers": "Missed. The cross-sections' own had a value for only 11, which missed by 0.02 eV on average, or as much as their size. Of the 16 classical barriers on the curves, 8 were under 0.1 eV, and the rest were 0.12 to 2.3 eV. So a high barrier or a small cross-section here doesn't show that the real capture is slow."}, "known_error": "A random sample, of 69 levels of 25 defects, was repeated in HSE06 in a cell about twice as large, at one k-point. In gaps over 2 eV the levels moved by 0.3% of the gap on average, the relaxation energies by 1.5% of their mean and the barriers by 5% of theirs. In narrower gaps those were 1.3%, 7% and 27%, the last mostly in a few cases. Cross-sections typically moved under twofold, but at worst by over 10⁵ (in Ge). By the later, fuller set of those repeats, about one in nine distances between the minima, and one in seven Huang–Rhys factors, moved by 10% or more. Searching 26 crossings in all coordinates changed their barriers by about 20% of their mean, and lowered 5 by over 0.1 eV. In a small cell, VASP's HSE06 repeated 172 sums of the two relaxation energies to 0.3% of their mean in the wider gaps, and to 0.5% in the narrower. In one more it ended in another electronic state, and was 55% higher. A barrier that rests on an extended curve is rough. Searching 47 defects again, with three times the random moves, found a state that was over 0.1 eV lower at 5 of their 154 stable charges (3%), all in oxides.", "definitions": "Q is the mass-weighted distance along the straight line from the higher charge's minimum (x = 0) to the lower's (x = 1). A charge's relaxation energy is its energy at the other's structure above its own minimum. Its phonon energy is from the cell's curvature along Q about that minimum, and its Huang–Rhys factor counts the phonons in its relaxation. A barrier on the curves is the least classical energy at which the two states meet, with the carrier at its band's edge. Tunnelling or a crossing off the line can make a real activation energy far lower, and a repulsive centre's field adds to it. Marcus's is (released − λ)²/4λ, for the mean relaxation energy λ, where the two are within twofold. A capture is inverted if it releases more than the final charge's relaxation energy. Light's energies are vertical ones, between the level and that band's edge. They're given where they lie in the gap and both charges keep the carrier on the defect, and don't show that it glows. A width is at half height, for a Gaussian. It takes one vibration along the line for all those in the cell, and so is narrower than they would give wherever soft and stiff ones both take part. A cross-section is for direct capture by many phonons alone, into one final structure, and is the coefficient over √(3kT/m), with the density-of-states mass. It leaves out capture through excited or hydrogen-like states, other vibrations, Auger capture and light, so a real one can be far larger. The carrier is taken to be in its band, though many oxides trap holes by themselves. A host's atom between the sites, with an empty site beside it, has sometimes just swung aside by about 1 Å, with its bonds whole. A small v is a vacancy.", "band_gap_eV": {"HSE06": 8.11, "DD-r²SCAN": 10.15, "HISS": 9.45, "r²SCAN": 7.15}, "level_above_valence_band_eV": {"HSE06": 6.8, "DD-r²SCAN": 7.81, "HISS": 7.45, "r²SCAN": 6.03}, "distance_between_the_minima_u½Å": {"HSE06": 4.08, "DD-r²SCAN": 4.43, "HISS": 4.32, "r²SCAN": 3.98}, "longest_move_of_an_atom_Å": {"HSE06": 0.34, "DD-r²SCAN": 0.36, "HISS": 0.36, "r²SCAN": 0.33}, "part_of_each_relaxation_energy_from_ions_beyond_the_cell_eV": 0.39, "states": [{"charge": 0, "net_spin_μB": 0, "structure_in_HSE06": "One Sb lies on a 6-fold site of Al, with 6 O at 2.12 to 2.24 Å.", "relaxation_energy_eV": {"HSE06": 1.72, "DD-r²SCAN": 1.87, "HISS": 1.84, "r²SCAN": 1.69}, "phonon_energy_meV": {"HSE06": 30, "DD-r²SCAN": 30, "HISS": 30, "r²SCAN": 30}, "Huang_Rhys_factor": {"HSE06": 48.0, "DD-r²SCAN": 53.0, "HISS": 52.0, "r²SCAN": 47.0}}, {"charge": -1, "net_spin_μB": 1, "structure_in_HSE06": "One Sb lies 0.62 Å from a 6-fold site of Al, with 6 O at 2.08 to 2.61 Å.", "relaxation_is_a_rough_one_from_an_extended_curve_in": "HSE06 and r²SCAN", "relaxation_energy_eV": {"HSE06": 1.92, "DD-r²SCAN": 2.26, "HISS": 2.2, "r²SCAN": 1.87}, "phonon_energy_meV": {"HSE06": 27, "DD-r²SCAN": 27, "HISS": 27, "r²SCAN": 27}, "Huang_Rhys_factor": {"HSE06": 61.0, "DD-r²SCAN": 74.0, "HISS": 71.0, "r²SCAN": 58.0}}], "electron_capture": {"reaction": "Sb_Al(0) + e⁻ → Sb_Al(-1)", "centre": "neutral", "energy_released_eV": {"HSE06": 1.31, "DD-r²SCAN": 2.34, "HISS": 1.99, "r²SCAN": 1.12}, "barrier_rests_on_an_extended_curve_in": "HSE06 and r²SCAN", "barrier_on_the_curves_eV": {"HSE06": 0.05, "DD-r²SCAN": 0.0, "HISS": 0.0, "r²SCAN": 0.08}, "Marcus's_barrier_eV": {"HSE06": 0.04, "DD-r²SCAN": 0.01, "HISS": 0.0, "r²SCAN": 0.06}, "emitted_light_eV": {"DD-r²SCAN": 0.07}, "absorbed_light_that_frees_the_carrier_eV": {"HSE06": 3.03, "DD-r²SCAN": 4.2, "HISS": 3.84, "r²SCAN": 2.81}, "direct_multiphonon_cross_section_at_300_K_cm²": {"HSE06": 3.7e-16, "DD-r²SCAN": 2.3e-15, "HISS": 1.8e-15, "r²SCAN": 1.4e-16}, "its_range_among_the_hybrids_in_decades": 0.8, "in_HSE06": {"coupling_eV_per_u½Å": 0.012, "coupling_taken_at": "Sb_Al(-1)", "Sommerfeld_factor_at_300_K": 1.0, "coefficient_at_300_K_cm³_per_s": 7.1e-09, "cross_section_cm²": {"150 K": 3.6e-16, "450 K": 3.8e-16}, "its_activation_energy_near_300_K_eV": 0.0}}, "hole_capture": {"reaction": "Sb_Al(-1) + h⁺ → Sb_Al(0)", "centre": "attractive", "energy_released_eV": {"HSE06": 6.8, "DD-r²SCAN": 7.81, "HISS": 7.45, "r²SCAN": 6.03}, "barrier_on_the_curves_eV": {"HSE06": "over 2.5", "DD-r²SCAN": "over 2.5", "HISS": "over 2.5", "r²SCAN": "over 2.5"}, "Marcus's_barrier_eV": {"HSE06": "over 2.5", "DD-r²SCAN": "over 2.5", "HISS": "over 2.5", "r²SCAN": "over 2.5"}, "emitted_light_eV": {"HSE06": 5.08, "DD-r²SCAN": 5.95, "HISS": 5.61, "r²SCAN": 4.34}, "its_width_at_0_K_eV": {"HSE06": 0.62, "DD-r²SCAN": 0.62, "HISS": 0.62, "r²SCAN": 0.62}, "absorbed_light_that_frees_the_carrier_eV": {"DD-r²SCAN": 10.08}, "doubts_on_the_cross_section": "In HSE06 the capture releases over three times its relaxation energy, where one vibration gives far too little, and other routes usually take over. An attractive centre often captures much faster through its hydrogen-like states.", "direct_multiphonon_cross_section_at_300_K_cm²": {"HSE06": "under 1e-24", "DD-r²SCAN": "under 1e-24", "HISS": "under 1e-24", "r²SCAN": "under 1e-24"}, "in_HSE06": {"coupling_eV_per_u½Å": 0.026, "coupling_taken_at": "Sb_Al(-1)", "Sommerfeld_factor_at_300_K": 15.0}}, "agreement_between_methods": {"the_level_lies": {"in the gap's upper half": "HSE06, DD-r²SCAN, HISS and r²SCAN"}, "the_lower_barrier_on_the_curves_is": {"the electron's": "HSE06, DD-r²SCAN, HISS and r²SCAN"}, "the_electron's_capture_is": {"not inverted": "HSE06, HISS and r²SCAN", "inverted": "DD-r²SCAN"}, "the_hole's_capture_is": {"inverted": "HSE06, DD-r²SCAN, HISS and r²SCAN"}, "range_of_λ_among_the_hybrids_as_percent_of_its_mean": 12}, "atoms_in_HSE06": {"orbital_that_takes_the_carrier": "By Löwdin's projections at x = 0.5 and one k-point, which can make like atoms differ, it has 64% on Sb1 (mostly p), 5% on O5 (mostly p), 5% on O6 (mostly p) and 5% on O4 (mostly p), and 1% on the half of the atoms that is furthest from the defect.", "bonds_and_near_distances_that_change_most_Å_from_0_to_-1": ["O5–Sb1 2.236 → 2.615", "O6–Sb1 2.236 → 2.615", "O4–Sb1 2.236 → 2.615", "O8–Al2 1.978 → 2.060", "Al4–O9 1.978 → 2.060", "Al3–O7 1.978 → 2.060"], "columns": "atom | place at x = 0, in Å from the defect's middle | move to x = 1, in Å | moments at x = 0 and 1, in μB | Bader charges likewise", "nearest_atoms": ["Sb1 | 0.00 0.00 0.00 | 0.00 0.00 0.34 | 0.00 0.53 | 2.08 1.45", "O1 | 2.04 -0.11 0.57 | 0.03 0.00 0.00 | 0.00 0.02 | -1.65 -1.65", "O2 | -1.11 -1.71 0.57 | -0.01 -0.03 0.00 | 0.00 0.02 | -1.65 -1.65", "O3 | -0.92 1.82 0.57 | -0.02 0.02 0.00 | 0.00 0.02 | -1.65 -1.65", "O4 | 0.72 1.33 -1.65 | 0.03 0.07 -0.10 | 0.00 0.05 | -1.64 -1.69", "O5 | 0.80 -1.29 -1.65 | 0.04 -0.06 -0.10 | 0.00 0.05 | -1.64 -1.69", "O6 | -1.51 -0.04 -1.65 | -0.07 -0.01 -0.10 | 0.00 0.05 | -1.64 -1.69", "Al1 | 0.00 0.00 -2.92 | 0.00 0.00 0.12 | 0.00 0.01 | 2.59 2.59", "Al2 | -2.44 -1.44 -0.78 | 0.05 0.04 -0.05 | 0.00 0.01 | 2.59 2.59", "Al3 | 2.47 -1.40 -0.78 | -0.06 0.02 -0.05 | 0.00 0.01 | 2.59 2.59", "Al4 | -0.02 2.83 -0.78 | 0.01 -0.07 -0.05 | 0.00 0.01 | 2.59 2.59", "O7 | 3.94 -1.45 0.54 | 0.00 -0.01 0.00 | 0.00 0.00 | -1.72 -1.72", "O8 | -3.22 -2.69 0.54 | -0.01 0.00 0.00 | 0.00 0.00 | -1.72 -1.72", "O9 | -0.72 4.13 0.54 | 0.01 0.01 0.00 | 0.00 0.00 | -1.72 -1.72"]}, "curves_in_HSE06": {"columns": "x | Q in u½Å | the cell's energy in eV above its own minimum, of Sb_Al(0) | of Sb_Al(-1). Brackets mark a point that the curve leaves out, as one charge's electrons are changing their state there or before it, and a dash one that wasn't obtained.", "points": ["-1.01 | -4.13 | 2.647 | –", "-0.78 | -3.20 | 1.440 | –", "-0.55 | -2.23 | 0.635 | –", "-0.30 | -1.23 | 0.175 | (1.991)", "0.00 | 0.00 | 0.000 | (1.514)", "0.25 | 1.02 | 0.100 | 0.851", "0.50 | 2.04 | 0.374 | 0.369", "0.75 | 3.06 | 0.788 | 0.090", "1.00 | 4.08 | 1.320 | 0.000", "1.31 | 5.35 | 2.121 | 0.131", "1.67 | 6.80 | 3.217 | 0.591", "2.03 | 8.30 | 4.540 | 1.399", "2.42 | 9.86 | 6.159 | 2.612"]}, "host_crystal": {"primitive_cell_Å": ["-4.7596 0.0000 0.0000", "2.3798 -4.1219 0.0000", "-2.3798 1.3740 4.3321"], "supercell_matrix": [[-2, -3, -1], [0, 2, -1], [3, 0, -1]], "nearest_image_Å": 12.7, "means_over_directions_in_r²SCAN": {"optical_permittivity": 3.1, "static_permittivity": 10.1, "mean_longitudinal_optical_phonon_meV": 108}, "masses_of_one_band_and_valley_in_HSE06": {"electron": {"density_of_states": 0.38, "harmonic_mean": 0.38}, "hole": {"density_of_states": 2.1, "harmonic_mean": 0.9}}}, "run_times": ["HSE06 relaxation and search for lower electronic states in our DFT code, 3 runs (190 atoms): 22 to 23 s each on one H200.", "HSE06 in our DFT code: both charges' relaxations, the points of both curves, and the searches for lower electronic states (190 atoms): 153 s on one H200.", "HSE06 relaxation of the perfect supercell, and band edges in the primitive cell, in our DFT code (190 atoms): 22 s on one H200.", "HSE06 electron–phonon couplings with the band edges in our DFT code (190 atoms): 110 s on one H200.", "DD-r²SCAN in our DFT code: both charges' relaxations, the points of both curves, and the searches for lower electronic states (190 atoms): 179 s on one H200.", "DD-r²SCAN relaxation of the perfect supercell, and band edges in the primitive cell, in our DFT code (190 atoms): 14 s on one H200.", "HISS in our DFT code: both charges' relaxations, the points of both curves, and the searches for lower electronic states (190 atoms): 173 s on one H200.", "HISS relaxation of the perfect supercell, and band edges in the primitive cell, in our DFT code (190 atoms): 28 s on one H200.", "r²SCAN in our DFT code: both charges' relaxations, the points of both curves, and the searches for lower electronic states (190 atoms): 501 s on 32 vCPUs (AMD EPYC).", "r²SCAN relaxation of the perfect supercell, and band edges in the primitive cell, in our DFT code (190 atoms): 12 s on 32 vCPUs (AMD EPYC)."]}